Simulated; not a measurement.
{"formula": "KNaCoBr4", "space_group": "P2_1/m", "property": "electric field gradients and quadrupole couplings", "method": {"name": "r²SCAN+U+rVV10 (U = 2.3 eV on Co)", "program": "dft", "known_error": "In our tests on 74 crystals, none a known magnet or with a U, 83 quadrupole couplings lay typically 10% from the measured ones, but small ones can be far off, and in four salts with nearly degenerate d orbitals Fe's Mössbauer splittings were mostly 1.6 to 3 times too large."}, "notes": ["The gradients are for atoms at rest. Vzz is the tensor's principal value of largest size. A coupling is the size of eQVzz/h, for the isotope's tabulated quadrupole moment Q (Stone, IAEA, INDC(NDS)-0833, 2021). A site's number counts its element's sites in the structure's order.", "The gradients are those of the magnetic state, whose order, uneven filling of the orbitals or slight distortion can give a site a gradient or an asymmetry that the structure's symmetry forbids. Where it makes a site's atoms differ, the largest is given. An NQR line leaves out the hyperfine field of that order, which would split it.", "The remaining notes are on the crystal's structure and ground state.", "In our tests on five chlorides and bromides, the gap in r²SCAN with a U was up to 1.5 eV too narrow.", "r²SCAN+U+rVV10 can choose the wrong magnetic order, or give one to a crystal that really has none."], "caution": "Some of these results are doubtful; see the notes after them.", "values": {"sites": {"K": {"Vzz_1e21_V_per_m2": -0.94, "asymmetry": 0.24, "isotope": "39K", "quadrupole_coupling_size_MHz": 1.38, "highest_NQR_line_MHz": 0.694}, "Na": {"Vzz_1e21_V_per_m2": -0.41, "asymmetry": 0.97, "isotope": "23Na", "quadrupole_coupling_size_MHz": 1.03, "highest_NQR_line_MHz": 0.59}, "Co": {"Vzz_1e21_V_per_m2": 1.35, "asymmetry": 0.87, "isotope": "59Co", "quadrupole_coupling_size_MHz": 13.7, "highest_NQR_line_MHz": 2.69}, "Br1": {"Vzz_1e21_V_per_m2": 19.1, "asymmetry": 0.18, "Vzz_axis": "towards a neighbouring Co", "isotope": "79Br", "quadrupole_coupling_size_MHz": 142, "highest_NQR_line_MHz": 71.6}, "Br2": {"Vzz_1e21_V_per_m2": 17.9, "asymmetry": 0.13, "Vzz_axis": "towards a neighbouring Co", "isotope": "79Br", "quadrupole_coupling_size_MHz": 133, "highest_NQR_line_MHz": 66.9}, "Br3": {"Vzz_1e21_V_per_m2": 13.9, "asymmetry": 0.12, "Vzz_axis": "towards a neighbouring Co", "isotope": "79Br", "quadrupole_coupling_size_MHz": 104, "highest_NQR_line_MHz": 52.2}}}, "structure": {"cell": {"a": 6.975, "b": 7.281, "c": 8.627, "beta": 107.21}, "sites": [["K", "2e", 0.2386, 0.25, 0.0564], ["Na", "2e", 0.228, 0.25, 0.5586], ["Co", "2e", 0.7716, 0.25, 0.6797], ["Br", "2e", 0.5527, 0.25, 0.4077], ["Br", "2e", 0.58, 0.25, 0.8704], ["Br", "4f", -0.0051, 0.4962, 0.2696]], "relaxed_in": "r²SCAN+U+rVV10 (U = 2.3 eV on Co)", "starting_structure": "a calculated one from the Alexandria database"}, "ground_state": {"method": "r²SCAN+U+rVV10", "program": "dft", "energy_above_hull_meV_per_atom": 28, "magnetic_order": "antiferromagnetic"}, "notes_on_the_results": {"notes": ["By Löwdin's projections, Br1's p orbital along the axis of Vzz holds 1.78 electrons, and the two across it 1.94 each on average; Br2's p orbital along the axis of Vzz holds 1.79 electrons, and the two across it 1.94 each on average; Br3's p orbital along the axis of Vzz holds 1.79 electrons, and the two across it 1.93 each on average. These counts move charge from anions to cations, so they compare only between sites with like neighbours, and to about 0.03 electron. In our tests an imbalance of under 0.2 electron followed the gradient poorly.", "Where the asymmetry is near 1, Vzz's sign and axis say little.", "The remaining notes are on the crystal's structure and ground state.", "The electrons with a U may settle in several states, and this is the lowest that a search found in this cell."]}, "run_times": {"this_property": ["r²SCAN+U+rVV10 single point with electric field gradients (28 atoms, 48 k-points, spin-polarised): 78 s on 16 vCPUs (Intel Xeon).", "r²SCAN+U+rVV10 single point (28 atoms, 48 k-points, spin-polarised): 93 s on 16 vCPUs (Intel Xeon).", "Together these used 46 vCPU-minutes."]}}